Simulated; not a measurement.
{"material": "P4/mmm TiAl(101) on Fd-3m SrPd₂(111)", "family": "joints between two conductors", "design": {"substrate": "SrPd2", "film": "TiAl", "fit": 1}, "method": "One abrupt interface between two stoichiometric slabs in vacuum, at 0 K, with the film strained to the substrate. Indices are on the axes of each space group's standard setting. Each crystal was relaxed beforehand in r²SCAN+rVV10 in VASP. The learned potential PET-MAD ranked its faces and endings, and with D3 chose the arrangement, and but for magnetic metals and some other magnets set the film's thinning and inner displacements and each slab's far face, which DFT holds as they are. r²SCAN+rVV10 in our DFT code (PAW, 480 eV, dipole correction) relaxed up to 6 Å on each side of the interface, and the same atoms of each slab alone, for up to three pairs of endings. The values are those of the pair with the highest work of separation less the cost of its two cuts, which is the potential's less what the bare slabs gain in DFT.", "check_against_measurements": {"summary": "The works were compared with published values for 30 pairs. The 6 pairs of solid elements, whose values rest on estimated surface energies, were 0.27 J/m² off (root mean square), but the 24 of a metal on a carbide, nitride or boride, mostly measured as liquid drops and then raised by 28% (the median by which the solid metals' calculated surface energies exceed their liquids' measured surface tensions), were 1.3 J/m² too high on average, and their differences hardly beat predicting none (1.15 against 1.26 J/m²). The work functions of 41 faces, nearly all of elements, were 0.31 eV off, and 0.11 eV too low on average. Works between other compounds, and the distance, are unchecked. About a fifth of the library was added after this comparison: most of its magnets, ordered alloys and semimetals, every crystal of over 24 atoms, and those with Pr, Nd or a noble gas.", "properties": {"work of separation": {"bar": "missed, with an error in a change of 1.18 J/m², against a bar of 0.45 and 1.44 for predicting no change", "least_change_taken_as_resolved": "1.45 J/m²"}, "contact potential": {"bar": "missed, with an error in a change of 0.41 eV, against a bar of 0.30 and 0.82 for predicting no change", "least_change_taken_as_resolved": "0.45 eV"}}}, "warnings": ["Nothing tests how far the two crystals would react in time, or whether this interface could be grown. Other faces, endings or oxygen contents can give very different values."], "substrate": {"formula": "SrPd2", "space_group": "Fd-3m", "lattice_lengths_A": [7.834, 7.834, 7.834], "face": "(111)", "cells_in_the_ending": 1, "outer_planes_before_relaxing": "Pd, Sr at 0.6 Å, Pd₃ at 2.3 Å", "on_the_relaxed_bare_face": "each element's outermost atom lies at a depth of 0.0 Å for Pd and 0.3 Å for Sr", "bare_work_function_eV": 2.9}, "film": {"formula": "TiAl", "space_group": "P4/mmm", "lattice_lengths_A": [2.806, 2.806, 4.061], "face": "(101)", "cells_in_the_ending": 1, "outer_planes_before_relaxing": "TiAl, TiAl at 2.3 Å", "on_the_relaxed_bare_face": "each element's outermost atom lies at a depth of 0.0 Å for Al and 0.1 Å for Ti", "note": "The lattice lengths are the unstrained crystal's, and the bare levels the strained film's.", "bare_work_function_eV": 4.43}, "fit": "2 cells of TiAl(101) on 1 of SrPd₂(111), with [010] along [10-1], in 26.6 Å² and 38 atoms; the film is strained by −1.3% and −2.8% in the plane and +0.9% along its normal", "values": {"work_of_separation_J_per_m2": 2.37, "shortest_distance_across_A": 2.56, "contact_potential_eV": 1.53}, "standard_errors": {}, "definitions": {"work_of_separation_J_per_m2": "The energy to part the interface into two relaxed slabs, with the film still strained.", "shortest_distance_across_A": "The shortest distance between an atom of the substrate and one of the film.", "contact_potential_eV": "The film's work function less the substrate's, on the bare faces that join."}, "search": ["the learned potential PET-MAD, with D3's dispersion, relaxed 32 placings of 2 pairs of endings, and has a work of separation of 2.44 J/m² for this one", "SrPd₂ ends, before relaxing and in one cell of its face, in Pd, Sr at 0.6 Å, Pd₃ at 2.3 Å", "TiAl ends, before relaxing and in one cell of its face, in TiAl, TiAl at 2.3 Å", "TiAl's (101) is (111) on the fcc-like axes that are often used for it"], "other_endings": ["in the same DFT with SrPd₂ ending in Sr, Pd₃ at 1.7 Å, which ranks 1.21 J/m² behind: contact potential +2.35 eV and work of separation 1.17 J/m², with a bare work function of 2.08 eV for SrPd₂ and Ti–Sr nearest across (its joined cell's furthest atom, of Ti, moved 0.28 Å)"], "bonding": "shortest distance across 2.56 Å (Al–Pd, the film's atom first); contacts within 1.17 times their covalent radii and 0.7 Å of both atoms' shortest: Al–Pd 7.5 per nm² at 2.56–2.57 Å, Ti–Pd 3.8 per nm² at 2.60 Å, Al–Sr 7.5 per nm² at 3.19 Å", "structure": {"cell_A": [[5.539, 0.0, 0.0], [-2.77, 4.797, 0.0], [0.0, 0.0, 38.4]], "symbols": "Sr Pd Pd Pd Sr Pd Sr Pd Pd Pd Sr Pd Sr Pd Pd Pd Sr Pd Ti Al Ti Al Ti Al Ti Al Ti Al Ti Al Ti Al Ti Al Ti Al Ti Al", "substrate_atoms": 18, "positions_from_the_learned_potential_A": [[0.0, 3.2, 7.07], [4.16, 0.8, 8.68], [1.37, 0.79, 8.68], [2.77, 3.21, 8.68], [-0.0, 3.2, 10.41], [2.77, 1.6, 10.93], [2.77, 4.8, 11.5], [1.38, 2.4, 13.18], [-1.38, 2.4, 13.18], [2.77, 0.0, 13.18], [2.77, 4.79, 14.89], [0.0, 3.21, 15.43], [2.77, 1.6, 15.95], [-1.38, 3.95, 17.69], [1.39, 3.95, 17.69], [0.01, 1.56, 17.64], [2.78, 1.54, 19.2], [2.78, 4.72, 20.0], [0.01, 4.66, 31.2], [1.4, 2.25, 31.33], [2.78, 3.08, 28.9], [1.4, 0.68, 28.92], [2.78, 1.51, 26.6], [-1.37, 3.9, 26.6], [0.01, 4.71, 24.25], [1.39, 2.32, 24.27], [2.78, 3.21, 22.08], [1.4, 0.79, 21.97], [2.78, 4.66, 31.2], [4.17, 2.25, 31.33], [0.01, 3.08, 28.9], [4.17, 0.68, 28.92], [0.01, 1.51, 26.6], [1.4, 3.9, 26.6], [2.78, 4.73, 24.33], [4.18, 2.32, 24.27], [0.01, 3.15, 21.83], [4.17, 0.79, 21.97]], "relaxed_positions_A": [[0.0, 3.2, 7.07], [4.16, 0.8, 8.68], [1.37, 0.79, 8.68], [2.77, 3.21, 8.68], [-0.0, 3.2, 10.41], [2.77, 1.6, 10.93], [2.77, 4.8, 11.5], [1.38, 2.4, 13.18], [-1.38, 2.4, 13.18], [2.77, 0.0, 13.18], [2.77, 4.79, 14.91], [0.0, 3.21, 15.42], [2.77, 1.6, 15.96], [-1.37, 3.96, 17.7], [1.38, 3.96, 17.69], [0.01, 1.57, 17.64], [2.78, 1.56, 19.23], [2.77, 4.74, 20.0], [0.01, 4.62, 31.22], [1.4, 2.21, 31.36], [2.78, 3.05, 28.92], [1.4, 0.65, 28.95], [2.78, 1.47, 26.62], [-1.37, 3.87, 26.62], [0.01, 4.69, 24.26], [1.38, 2.31, 24.28], [2.78, 3.2, 22.1], [1.4, 0.78, 22.0], [2.78, 4.62, 31.22], [4.17, 2.21, 31.36], [0.01, 3.05, 28.92], [4.17, 0.65, 28.95], [0.01, 1.47, 26.62], [1.4, 3.87, 26.62], [2.78, 4.73, 24.35], [4.18, 2.31, 24.28], [0.01, 3.14, 21.83], [4.16, 0.78, 22.0]], "largest_force_eV_per_A": 0.019}, "run_times": ["structure search with the learned potential PET-MAD and D3 (38 atoms): 100 s on 16 vCPUs (AMD EPYC).", "r²SCAN+rVV10 relaxation of a slab in our DFT code, 3 runs (18 to 38 atoms): 51 to 176 s each on 16 vCPUs (AMD EPYC).", "r²SCAN+rVV10 single point of a slab in our DFT code, 3 runs (18 to 38 atoms): 57 to 586 s each on 16 vCPUs (AMD EPYC, Intel Xeon).", "r²SCAN+rVV10 relaxation of a slab in our DFT code, 2 runs (20 to 38 atoms): 29 to 50 s each on 16 vCPUs (AMD EPYC).", "r²SCAN+rVV10 single point of a slab in our DFT code, 2 runs (20 to 38 atoms): 21 to 117 s each on 16 vCPUs (AMD EPYC)."]}